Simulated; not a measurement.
{"formula": "SbAs3", "space_group": "R-3m", "property": "orbital make-up of the electronic states", "method": {"name": "r²SCAN+rVV10, with Löwdin's projections of the states", "program": "our DFT code", "known_error": "In our tests on 61 crystals, our DFT code and VASP agreed within 0.05 eV on a centre and 1 point on a share nine times in ten, but another choice of orbitals often changes a share by 10 to 60% of itself, and typically moves a centre by 0.1 eV, or by 0.3 for an early metal's d and 0.7 for a metal's p."}, "notes": ["Our DFT code projects the states on free atoms' orbitals, made orthogonal by Löwdin's method, and our own script averages over energy, so counts and shares are approximate.", "A shell's centre is the mean energy of the middle 80% of its filled states, over all its element's atoms, and its marks are the means around their 10% and 90% points. Its count includes its share of the bonds, so a formally empty shell has one too.", "Energies are from the Fermi level, and states are counted down to −17 eV. A shell may have gaps between its marks, so its centre is a mean and needn't be a level. Weight in a distant band can pull a mark far out, and the centre too.", "Densities of states are of both spins, and are converged to about 5%, except beside narrow peaks and in dips. Those at the Fermi level are averaged over about 0.1 eV, so beside a steep edge they take in its tail.", "The rest of the states lies in shells that aren't named, such as most elements' outer s, or in no orbital, as between the atoms.", "These states are calculated without spin–orbit coupling, which would split Sb 5p."], "values": {"filled_shells": {"Sb 5s": {"electrons_per_atom": 1.8, "centre_eV": -9.45, "lower_mark_eV": -12.8, "upper_mark_eV": -3.5}, "Sb 5p": {"electrons_per_atom": 2.9, "centre_eV": -4.0, "lower_mark_eV": -9.9, "upper_mark_eV": -1.2}, "As 4s": {"electrons_per_atom": 1.8, "centre_eV": -11.28, "lower_mark_eV": -14.2, "upper_mark_eV": -5.0}, "As 4p": {"electrons_per_atom": 3.3, "centre_eV": -4.09, "lower_mark_eV": -9.4, "upper_mark_eV": -1.7}}, "states_at_the_fermi_level_per_eV_per_atom": 0.12, "mean_states_per_eV_per_atom_in_ranges_from_the_fermi_level": {"−1.5 to 0 eV": 0.22, "−0.3 to 0 eV": 0.13, "0 to 0.3 eV": 0.13, "0 to 1.5 eV": 0.47}, "shares_at_the_fermi_level_percent": {"As 4p": 47, "Sb 5p": 31, "As 4s": 14, "Sb 5s": 4, "the rest": 4}, "states_at_the_fermi_level_per_eV_per_atom_of_its_element": {"Sb 5s": 0.017, "Sb 5p": 0.15, "As 4s": 0.022, "As 4p": 0.073}}, "structure": {"cell": {"a": 7.754, "c": 11.316}, "sites": [["Sb", "6c", 0, 0, 0.2434], ["As", "18h", 0.1624, 0.8376, 0.554]], "relaxed_in": "r²SCAN+rVV10", "starting_structure": "a calculated one from the Alexandria database"}, "ground_state": {"method": "r²SCAN+rVV10", "program": "our DFT code", "energy_above_hull_meV_per_atom": 15, "magnetic_order": "none"}, "notes_on_the_results": {"notes": ["Within 1.5 eV of the Fermi level the density of states, per eV and atom and averaged over about 0.1 eV, is highest (0.79) at the upper end of that range. Within 1.5 eV of the Fermi level it is lowest (0.10) at −0.05 eV."]}, "run_times": {"this_property": ["Our DFT code, r²SCAN+rVV10 single point with density of states (8 atoms, 6×6×6 k-mesh, 12×12×12 k-mesh for the density of states): 14 s on 16 vCPUs (AMD EPYC)."]}}